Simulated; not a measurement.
{"formula": "YbMnF6", "space_group": "P-1", "property": "effective masses", "method": {"name": "r²SCAN+U without spin–orbit coupling or phonons, as the bare bands' conductivity masses, averaged over each edge's carriers at 300 K", "program": "The DFT code and BoltzTraP2 26.3.1", "known_error": "We have no test on magnets or on bands as narrow as its electrons', whose masses depend strongly on the functional and the U, and whose real carriers often hop as small polarons."}, "notes": ["A carrier's mass is the harmonic mean over directions.", "The distance to the next band is the least at one k-point, among the states within 0.1 eV of the edge.", "A density-of-states mass is that of one band with both spins which would hold as many carriers.", "Spin–orbit coupling on its heavy atoms can change the masses markedly.", "The moments are held in their order, which a real crystal may have lost at 300 K. Another order, even of nearly the same energy, can halve or double a heavy mass.", "Values are capped at 50 mₑ. A heavier mass is only rough, and the interpolation's noise can make it far too light.", "These masses can depend strongly on the U, and with the same U two codes differed by a quarter in one of our tests. Real carriers in such a crystal may hop as small polarons, which are left out.", "Coordinates of k are in the reciprocal axes of the conventional cell.", "The remaining notes are on the crystal's structure and ground state.", "r²SCAN binds trivalent Yb too weakly, by about 0.6 eV for each Yb atom beyond its usual error, and divalent YbCl₂ by 0.4, in our tests against measurement. It also puts Yb's filled 4f levels too high, which narrows the gap of a compound of divalent Yb or closes it.", "Beside the open 4f shell of trivalent Ce, Eu or Yb, the gap in r²SCAN+U usually opens at the 4f levels, and was 4 to 8 times too narrow in our tests on five oxides.", "r²SCAN+U can choose the wrong magnetic order, or give one to a crystal that really has none.", "With a U, an order of the d orbitals can distort a crystal far more than it really does."], "caution": "Some of these results are doubtful; see the notes after them.", "values": {"electron_mass_mₑ": 13, "electron_masses_by_direction_mₑ": {"at 5° from the normal to the ac plane": 4.7, "at 14° from [101]": "over 50", "at 11° from [10−1]": "over 50"}, "electron_density_of_states_mass_mₑ": 16, "effective_density_of_conduction_states_at_300_K_per_cm3": 1.6e+21, "conduction_bottom_at": "zone-boundary point k = (0, 0.5, 0)", "distance_to_the_next_conduction_band_of_its_spin_eV": 0.63, "distance_to_the_conduction_bottom_of_the_other_spin_eV": 2.93, "hole_mass_mₑ": 2.8, "hole_masses_by_direction_mₑ": {"at 7° from the normal to the ac plane": 1.4, "at 16° from [10−1]": 4.6, "at 20° from [101]": 6.2}, "hole_density_of_states_mass_mₑ": 2.0, "effective_density_of_valence_states_at_300_K_per_cm3": 7.3e+19, "valence_top_at": "zone-boundary point k = (0.5, 0, 0)", "distance_to_the_next_valence_band_of_its_spin_eV": 0.5, "distance_to_the_valence_top_of_the_other_spin_eV": 1.39}, "structure": {"cell": {"a": 5.372, "b": 5.413, "c": 5.623, "alpha": 61.79, "beta": 89.88, "gamma": 61.13}, "sites": [["Yb", "1a", 0, 0, 0], ["Mn", "1f", 0.5, 0, 0.5], ["F", "2i", 0.152, 0.4917, 0.2531], ["F", "2i", 0.2665, 0.9007, 0.7264], ["F", "2i", 0.369, 0.9069, 0.2641]], "relaxed_in": "r²SCAN+U (U = 1.7 eV on Mn)", "starting_structure": "a guess, made by putting other elements into another crystal's structure, and relaxing or resizing it with learned potentials"}, "ground_state": {"method": "r²SCAN+U", "program": "dft", "energy_above_hull_meV_per_atom": 51, "magnetic_order": "ferrimagnetic"}, "notes_on_the_results": {"notes": ["Electrons, whose edge lies at the zone-boundary point k = (0, 0.5, 0): 4.67 mₑ at 5° from the normal to the ac plane, 200 at 14° from [101] and 230 at 11° from [10−1], with a harmonic mean of 13.4. Their density-of-states mass, that of one band with both spins which would hold as many carriers as all their valleys do, is 16.1 mₑ. At the edge's own wavevector, the next band of its spin lies 0.71 eV higher. Among the states within 0.1 eV of the edge, that vertical distance falls to about 0.63 eV. The other spin's edge lies about 2.93 eV higher.", "HSE06 puts the valence top at zone-boundary point k = (0, 0.5, 0.5), so the holes' masses may differ from these.", "The gap of these bands, 0.60 eV, is well under HSE06's, 3.32, but HSE06 can overstate the gaps of such compounds, so either may be the nearer.", "The remaining notes are on the crystal's structure and ground state.", "The crystal's relaxation began in space group R-3 with 8 atoms in the primitive cell, and didn't keep that symmetry."]}, "run_times": {"this_property": ["r²SCAN+U single point with band energies, 6 runs (8 atoms, 392 k-points, spin-polarised): from 62 s (bands at 1 k-point) to 69 s (bands at 320 k-points) on 16 vCPUs (AMD EPYC), summing to 6.5 min.", "BoltzTraP2, band interpolation and Boltzmann transport (8 atoms, 3 bands, 752 irreducible k-points): 16 s on 4 vCPUs (AMD EPYC).", "Together these used 1.8 vCPU-hours."]}}